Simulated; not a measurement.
{"material": "amorphous SiO₂/largely crystalline HfO₂ with an oxide layer of 75% Ta and 25% Al", "family": "dipole layers between amorphous silica and largely crystalline hafnia", "design": {"dopant": "Al", "codopant": "Ta", "share": 75}, "added_cations_1e14_per_cm2": {"Al": 1.81, "Ta": 5.44}, "method": "Learned potentials made this structure. NEP89 quenched the two films, and PET-MAD relaxed them, and then, with every mass set to 25 u, melted the middle of the stack at 5000 K, held it at 3200 K for 4.5 ps, cooled it to 1400 K in 9 ps and then to 100 K, and relaxed it. r²SCAN at 500 eV (PAW, Γ point, dipole correction) then relaxed it for up to 12 steps, towards 0.12 eV/Å. Atoms tagged 0 stayed where the potentials put them, and those tagged 2 moved as one body. The undoped stacks' and crystalline oxides' values were calculated beforehand in the DFT code, with the same PAW files. A threshold shift is the vacuum step of a blank, which is the same stack with a layer of HfO₂, less this stack's.", "check_against_measurements": "This method missed its check: for six elements, differences between mean shifts were 0.32 V off, where 0.25 was allowed and predicting no change gives 0.44. That supports a large change's direction, and not its size. The other quantities are unchecked. Measured with Al alone, in other stacks: +40 mV for each 10¹⁴/cm² (Suarez-Segovia et al., IEEE Electron Device Letters), and +0.12 V for 0.56 nm of its oxide (Zheng et al., IEEE Transactions on Electron Devices, 2022).", "limits": "There is no silicon channel, gate metal or fixed charge, and the layer was put at the interface by hand. The potentials have no explicit long-range electrostatics. PET-MAD's energies favour large dipoles more than r²SCAN's do, so it probably exaggerates differences between layers. The slab's free faces can set its gap. The melt's height is fixed by an assumed volume for each oxide, which the added thickness mostly repeats.", "note": "This is one small glass. Its step scatters from glass to glass by 0.6 to 1.2 V, depending on the layer, so only the mean of many is a prediction. A state's shares are as the DFT code divides it among the atoms, and another division would give other shares.", "zero_of_the_shifts": "The blank only adds HfO₂ to HfO₂, which should shift nothing, yet its vacuum step lies 0.26 ± 0.05 V from that of the stack with no layer, for an unknown cause. So the zero of these shifts is unsure by about that much, and those from the blank were mostly more negative than the measured ones.", "threshold_shift_of_all_cells_V": {"mean": 0.017, "standard_error": 0.079, "cells": 126, "mean_from_the_stack_with_no_layer": 0.278}, "r2SCAN": {"vacuum_step_hafnia_less_silica_eV": -2.028, "slab_gap_eV": 3.733, "highest_filled_state_shares": {"O": 0.95, "Si": 0.0, "Hf": 0.03, "Ta": 0.01, "Al": 0.0}, "lowest_empty_state_shares": {"O": 0.34, "Si": 0.01, "Hf": 0.16, "Ta": 0.48, "Al": 0.01}, "threshold_shift_V": 0.689, "largest_force_left_eV_per_angstrom": 0.084, "dopants": {"Al": {"effective_coordination_number": 4.16, "oxygen_bond_angstrom": 1.778, "share_of_its_oxygens_on_Si": 0.44, "share_of_its_oxygens_on_Hf": 0.22}, "Ta": {"effective_coordination_number": 4.82, "oxygen_bond_angstrom": 1.921, "share_of_its_oxygens_on_Si": 0.35, "share_of_its_oxygens_on_Hf": 0.42}}, "Si_O_Si_bridges": 41, "oxygens_on_one_Si": 14, "O_O_bonds": 0}, "structure_from_the_learned_potentials": {"cell_angstrom": [10.5, 10.5, 30.0], "elements": "O Si O O O O Si O O O Si O O O Si O O Si O Si O Si O O O Si O Si Si O Si Si O O O O Si O O O O O Si O O O O O Si Si Si Si O O O O O O O O Si O O Si Si Si O O Si O Si O Hf O O O Hf Hf Hf O O O Hf Hf O O O Hf Hf O O Hf O O O O Hf O O Hf Hf Hf O O O O O O Hf O Hf O O O O O Hf O Hf Hf O Hf O Hf O O O O O O Hf O Hf O O O O O Hf Hf O O O O Ta O O O O Ta O O O Al O O Ta O O Ta O O O Ta O O O Al O Ta", "tags": "10101111011001011011101010001011110111000010000100101010010000010110110022222221112212211212111112211222112221112121212121212121221122121211121111111111111111111111111111", "positions_angstrom": [[2.289, 10.488, 14.449], [9.276, 6.598, 9.037], [1.243, 10.247, 10.475], [2.996, 5.014, 5.32], [6.404, 1.026, 11.409], [0.851, 9.578, 16.561], [9.726, 4.464, 12.836], [0.133, 10.486, 12.847], [1.563, 6.036, 7.051], [7.671, 9.482, 10.178], [0.137, 0.612, 11.363], [9.256, 2.443, 7.605], [2.486, 1.594, 9.044], [0.108, 6.491, 17.131], [8.118, 1.306, 7.494], [6.26, 7.766, 11.254], [4.639, 2.981, 11.948], [5.619, 5.34, 8.591], [3.705, 0.644, 11.265], [2.722, 0.308, 10.034], [7.988, 2.666, 16.281], [3.418, 9.474, 7.574], [2.482, 2.361, 13.289], [8.483, 7.932, 8.519], [3.757, 7.224, 12.181], [4.455, 5.193, 6.023], [5.246, 6.572, 5.661], [1.819, 4.564, 6.388], [4.941, 1.368, 12.029], [4.248, 5.209, 7.681], [3.221, 1.31, 14.304], [0.88, 3.518, 10.525], [10.231, 4.389, 11.3], [5.784, 9.7, 17.111], [0.328, 7.123, 8.984], [5.645, 5.71, 12.966], [8.382, 8.157, 13.94], [2.333, 4.031, 11.09], [0.644, 3.569, 8.892], [4.739, 2.2, 7.737], [10.146, 8.079, 6.609], [4.772, 8.794, 6.998], [7.779, 8.085, 11.0], [6.522, 4.073, 8.072], [7.016, 1.912, 6.46], [3.622, 9.763, 9.177], [6.17, 6.789, 8.119], [9.888, 8.358, 14.589], [5.922, 2.996, 6.981], [5.887, 7.631, 6.746], [7.596, 0.568, 10.364], [8.675, 8.676, 7.093], [0.787, 2.07, 11.191], [8.685, 10.321, 7.142], [9.108, 0.905, 10.871], [0.257, 4.085, 6.284], [2.465, 3.141, 6.909], [6.489, 4.378, 14.965], [2.119, 8.528, 7.427], [7.323, 1.287, 8.908], [10.026, 3.853, 7.738], [3.101, 0.407, 6.841], [5.366, 3.873, 5.721], [7.009, 5.307, 13.735], [0.922, 7.451, 7.49], [6.798, 3.806, 16.459], [4.684, 0.975, 13.617], [9.201, 5.213, 8.138], [3.171, 3.534, 12.398], [5.258, 5.344, 10.132], [3.167, 1.871, 7.589], [7.318, 8.254, 6.255], [9.754, 2.429, 23.15], [8.399, 9.433, 24.611], [3.148, 5.929, 24.621], [8.399, 5.928, 24.612], [9.767, 5.928, 23.144], [7.098, 4.176, 24.25], [9.767, 9.43, 23.142], [9.391, 5.896, 21.03], [1.63, 9.964, 20.653], [9.457, 9.334, 21.058], [1.852, 7.679, 24.251], [7.104, 7.68, 24.242], [1.698, 6.052, 20.751], [8.34, 0.693, 22.66], [5.949, 2.431, 24.679], [0.398, 2.536, 19.318], [8.236, 7.794, 20.484], [3.091, 4.171, 22.67], [3.271, 2.05, 15.759], [1.844, 0.681, 24.258], [1.549, 4.315, 18.85], [5.645, 7.254, 17.831], [9.578, 4.155, 19.055], [2.134, 7.119, 14.715], [5.121, 9.183, 18.981], [0.697, 2.429, 24.68], [5.62, 4.177, 22.866], [5.544, 2.663, 19.213], [2.84, 4.296, 20.578], [4.515, 5.929, 23.148], [0.371, 4.177, 22.867], [5.959, 5.934, 24.67], [0.921, 7.969, 19.227], [7.294, 5.038, 17.369], [3.103, 7.681, 22.666], [5.618, 0.683, 22.866], [4.502, 2.43, 23.157], [1.748, 2.523, 20.81], [3.152, 0.789, 20.443], [3.842, 7.382, 19.37], [5.96, 9.428, 24.672], [7.199, 9.578, 19.807], [5.63, 7.681, 22.854], [4.965, 7.291, 15.111], [7.097, 0.682, 24.249], [9.565, 2.411, 21.01], [4.514, 9.431, 23.15], [1.157, 9.848, 18.462], [3.14, 2.432, 24.639], [2.488, 8.079, 20.651], [8.341, 4.17, 22.662], [8.285, 4.04, 20.553], [0.707, 5.933, 24.674], [4.351, 5.638, 21.043], [3.148, 9.432, 24.622], [4.217, 9.44, 21.015], [0.371, 0.684, 22.867], [3.09, 0.693, 22.671], [2.593, 3.171, 17.195], [3.276, 4.766, 13.471], [1.846, 4.176, 24.257], [8.391, 2.431, 24.63], [7.989, 7.612, 16.592], [0.381, 7.68, 22.857], [6.467, 4.516, 19.882], [8.354, 7.681, 22.657], [8.509, 0.518, 20.434], [0.265, 6.0, 19.271], [9.506, 4.804, 15.868], [0.707, 9.426, 24.673], [4.919, 0.783, 19.253], [4.054, 4.275, 18.79], [3.742, 6.542, 13.861], [10.019, 0.664, 19.029], [8.102, 4.56, 12.81], [8.597, 6.699, 10.515], [9.892, 0.931, 15.268], [0.443, 10.017, 14.723], [7.232, 9.105, 14.613], [8.559, 8.455, 12.38], [7.791, 6.649, 14.206], [8.693, 6.123, 17.172], [10.041, 3.157, 13.794], [2.185, 1.576, 18.555], [5.281, 6.034, 19.304], [4.31, 2.604, 20.939], [0.047, 5.641, 13.625], [9.725, 2.843, 15.651], [1.915, 4.665, 15.944], [7.353, 2.165, 19.914], [5.613, 3.013, 17.212], [6.338, 8.253, 16.109], [3.121, 9.642, 18.658], [8.856, 6.823, 18.865], [6.378, 7.146, 20.337], [5.214, 6.474, 11.406], [0.545, 2.686, 17.024], [0.734, 5.959, 15.404]]}, "structure_after_r2SCAN": {"cell_angstrom": [10.5, 10.5, 30.0], "elements": "O Si O O O O Si O O O Si O O O Si O O Si O Si O Si O O O Si O Si Si O Si Si O O O O Si O O O O O Si O O O O O Si Si Si Si O O O O O O O O Si O O Si Si Si O O Si O Si O Hf O O O Hf Hf Hf O O O Hf Hf O O O Hf Hf O O Hf O O O O Hf O O Hf Hf Hf O O O O O O Hf O Hf O O O O O Hf O Hf Hf O Hf O Hf O O O O O O Hf O Hf O O O O O Hf Hf O O O O Ta O O O O Ta O O O Al O O Ta O O Ta O O O Ta O O O Al O Ta", "tags": "10101111011001011011101010001011110111000010000100101010010000010110110022222221112212211212111112211222112221112121212121212121221122121211121111111111111111111111111111", "positions_angstrom": [[2.345, 10.564, 14.452], [9.276, 6.598, 9.037], [1.251, 10.258, 10.475], [2.996, 5.014, 5.32], [6.422, 1.042, 11.404], [0.916, 9.582, 16.52], [9.75, 4.515, 12.782], [0.16, 10.519, 12.839], [1.563, 6.036, 7.051], [7.675, 9.499, 10.151], [0.149, 0.634, 11.348], [9.256, 2.443, 7.605], [2.486, 1.594, 9.044], [0.167, 6.569, 17.062], [8.118, 1.306, 7.494], [6.32, 7.794, 11.298], [4.662, 3.01, 11.9], [5.619, 5.34, 8.591], [3.712, 0.665, 11.261], [2.73, 0.312, 10.032], [8.064, 2.731, 16.218], [3.418, 9.474, 7.574], [2.513, 2.421, 13.256], [8.483, 7.932, 8.519], [3.785, 7.288, 12.103], [4.455, 5.193, 6.023], [5.246, 6.572, 5.661], [1.819, 4.564, 6.388], [4.956, 1.398, 12.001], [4.248, 5.209, 7.681], [3.265, 1.39, 14.278], [0.897, 3.532, 10.506], [10.246, 4.422, 11.248], [5.835, 9.773, 17.015], [0.328, 7.123, 8.984], [5.658, 5.743, 12.92], [8.448, 8.211, 13.88], [2.352, 4.048, 11.042], [0.644, 3.569, 8.892], [4.739, 2.2, 7.737], [10.146, 8.079, 6.609], [4.772, 8.794, 6.998], [7.824, 8.111, 10.978], [6.522, 4.073, 8.072], [7.016, 1.912, 6.46], [3.622, 9.763, 9.177], [6.17, 6.789, 8.119], [9.954, 8.368, 14.553], [5.922, 2.996, 6.981], [5.887, 7.631, 6.746], [7.606, 0.58, 10.359], [8.675, 8.676, 7.093], [0.79, 2.095, 11.19], [8.685, 10.321, 7.142], [9.118, 0.909, 10.87], [0.257, 4.085, 6.284], [2.465, 3.141, 6.909], [6.534, 4.446, 14.911], [2.119, 8.528, 7.427], [7.323, 1.287, 8.908], [10.026, 3.853, 7.738], [3.101, 0.407, 6.841], [5.366, 3.873, 5.721], [7.035, 5.37, 13.673], [0.922, 7.451, 7.49], [6.881, 3.876, 16.39], [4.716, 1.032, 13.596], [9.201, 5.213, 8.138], [3.202, 3.581, 12.348], [5.265, 5.359, 10.13], [3.167, 1.871, 7.589], [7.318, 8.254, 6.255], [9.826, 2.586, 23.05], [8.471, 9.59, 24.51], [3.22, 6.086, 24.52], [8.47, 6.086, 24.512], [9.838, 6.085, 23.043], [7.169, 4.334, 24.149], [9.838, 9.587, 23.042], [9.47, 6.048, 20.934], [1.709, 10.104, 20.575], [9.529, 9.487, 20.956], [1.924, 7.836, 24.15], [7.175, 7.837, 24.142], [1.78, 6.2, 20.665], [8.412, 0.85, 22.56], [6.021, 2.588, 24.578], [0.476, 2.688, 19.225], [8.302, 7.942, 20.385], [3.162, 4.328, 22.569], [3.336, 2.17, 15.707], [1.916, 0.838, 24.157], [1.629, 4.466, 18.768], [5.716, 7.287, 17.692], [9.652, 4.303, 18.956], [2.158, 7.242, 14.601], [5.204, 9.325, 18.891], [0.768, 2.586, 24.58], [5.691, 4.334, 22.765], [5.628, 2.794, 19.142], [2.913, 4.445, 20.489], [4.586, 6.086, 23.048], [0.442, 4.334, 22.767], [6.03, 6.091, 24.57], [0.996, 8.108, 19.142], [7.398, 5.094, 17.3], [3.174, 7.838, 22.566], [5.69, 0.84, 22.766], [4.574, 2.588, 23.057], [1.821, 2.681, 20.726], [3.224, 0.929, 20.346], [3.934, 7.544, 19.253], [6.031, 9.585, 24.572], [7.29, 9.731, 19.69], [5.701, 7.838, 22.754], [5.005, 7.389, 15.009], [7.169, 0.839, 24.149], [9.643, 2.566, 20.91], [4.585, 9.588, 23.05], [1.225, 9.989, 18.387], [3.212, 2.589, 24.538], [2.575, 8.214, 20.548], [8.413, 4.327, 22.561], [8.367, 4.188, 20.453], [0.779, 6.09, 24.574], [4.422, 5.807, 20.949], [3.22, 9.589, 24.522], [4.295, 9.584, 20.926], [0.442, 0.841, 22.766], [3.161, 0.85, 22.571], [2.667, 3.329, 17.112], [3.29, 4.837, 13.392], [1.917, 4.333, 24.156], [8.462, 2.588, 24.529], [8.043, 7.683, 16.502], [0.453, 7.837, 22.757], [6.541, 4.66, 19.813], [8.426, 7.838, 22.556], [8.593, 0.663, 20.328], [0.344, 6.149, 19.186], [9.579, 4.884, 15.785], [0.778, 9.584, 24.573], [5.014, 0.911, 19.182], [4.132, 4.424, 18.697], [3.77, 6.615, 13.777], [10.098, 0.816, 18.932], [8.128, 4.616, 12.755], [8.602, 6.699, 10.511], [10.001, 0.994, 15.263], [0.509, 10.059, 14.693], [7.314, 9.191, 14.525], [8.659, 8.495, 12.32], [7.808, 6.719, 14.133], [8.764, 6.208, 17.097], [10.075, 3.203, 13.72], [2.262, 1.725, 18.479], [5.351, 6.164, 19.21], [4.384, 2.755, 20.845], [0.08, 5.7, 13.543], [9.795, 2.917, 15.578], [1.998, 4.83, 15.866], [7.438, 2.316, 19.818], [5.682, 3.108, 17.143], [6.394, 8.328, 16.005], [3.19, 9.797, 18.594], [8.92, 6.957, 18.777], [6.441, 7.328, 20.217], [5.246, 6.521, 11.366], [0.625, 2.835, 16.95], [0.767, 6.091, 15.305]]}, "run_times": ["melt and quench of 2 cells with the learned potential PET-MAD, 64 runs (170 atoms): 2,696 to 5,265 s each on 4 vCPUs (AMD EPYC, Intel Xeon).", "r²SCAN relaxation, 128 runs (170 atoms): 122 to 1,030 s each on 16 vCPUs (AMD EPYC, Intel Xeon).", "HSE06 single point, 4 runs (170 atoms): 577 to 1,175 s each on 16 vCPUs (Intel Xeon)."]}